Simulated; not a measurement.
{"formula": "Mg2Sn3", "space_group": "Imma", "property": "relaxed structure and formation energy", "method": {"name": "r²SCAN", "program": "dft", "known_error": "On alloys and other crystals with few anions or none in our tests, it missed measured formation enthalpies by 0.05 eV per atom and volumes by 1.5% on average. Its competing phases and elements may have used any of our builds. Put on one zero, their energies agreed within 0.13 meV per atom in nine of ten, but about one magnetic run in fifty ended in another state."}, "notes": ["DFT took every step of the relaxation. No distortion of lower symmetry was looked for, except any that an order of spins or orbitals brings, so the crystal may be unstable against one.", "The values with spin–orbit coupling rest on a further run, with no atom moved. All the others leave it out.", "The hull is built from a list of measured and predicted phases of these elements, in the same method. Most of those were relaxed by a learned potential and then loosely by DFT, which in a few left the potential's cell as it was.", "The states at the Fermi level are averaged over about 0.1 eV.", "A label such as Mg1 counts that element's sites, in the structure's order.", "The formation energy is relative to hcp Mg and grey Sn.", "Our list of phases has no other structure of this formula, so none was compared.", "r²SCAN puts grey tin, the reference for Sn, about 0.1 eV per atom too far below white tin, the metal (against the real difference in Mehl et al., arXiv:2010.07168). So a metal's formation energy can be about 0.1 eV too high for each Sn atom, as our fit to measured intermetallics also finds, with a wide scatter. That changes its energy above the hull only where elemental Sn is a competing phase."], "caution": "Some of these results are doubtful; see the notes after them.", "structure": {"cell": {"a": 4.901, "b": 6.835, "c": 15.197}, "sites": [["Mg", "4e", 0, 0.25, 0.1684], ["Mg", "4e", 0, 0.25, 0.4856], ["Sn", "4a", 0, 0, 0], ["Sn", "8h", 0, 0.0316, 0.6753]], "relaxed_in": "r²SCAN", "before_relaxation": {"source": "a calculated one from the Alexandria database", "space_group": "C2/c", "cell": {"a": 8.759, "b": 14.536, "c": 4.815, "beta": 122.34}, "sites": [["Mg", "4e", 0, 0.2354, 0.25], ["Mg", "4e", 0, 0.9218, 0.25], ["Sn", "4c", 0.25, 0.25, 0], ["Sn", "8f", 0.2118, 0.4229, 0.468]]}}, "values": {"formation_energy_eV_per_atom": -0.006, "energy_above_hull_meV_per_atom": 150, "cohesive_energy_eV_per_atom": 2.65, "band_gap_eV": 0.0, "states_at_fermi_level_per_eV_per_atom": 0.39, "unenhanced_sommerfeld_coefficient_mJ_per_K2_per_mol_of_atoms": 0.93, "density_g_per_cm3": 5.28, "volume_Å3_per_atom": 25.46, "magnetic_order": "none", "formation_energy_with_spin_orbit_eV_per_atom": -0.004, "band_gap_with_spin_orbit_eV": 0.0, "states_at_fermi_level_with_spin_orbit_per_eV_per_atom": 0.39, "dimensions_of_bonding": 3, "is_polar": false, "nearest_neighbours_Å": {"Sn–Sn": 2.99, "Mg–Sn": 3.0}, "neighbours": {"Mg1": "8 Sn (2 at 3.06, 2 at 3.08 and 4 at 3.12 Å) and 4 Mg (2 at 3.39 and 2 at 3.49 Å)", "Mg2": "8 Sn (4 at 3.00, 2 at 3.11 and 2 at 3.25 Å) and 4 Mg (2 at 3.39 and 2 at 3.45 Å)", "Sn1": "6 Mg (4 at 3.00 and 2 at 3.08 Å) and 6 Sn (2 at 3.42 and 4 at 3.63 Å)", "Sn2": "5 Sn (1 at 2.99, 2 at 3.34 and 2 at 3.63 Å) and 5 Mg at 3.06 to 3.25 Å"}, "lowest_mixture_of_other_formulas": [{"formula": "Mg2Sn", "space_group": "Fm-3m", "share_of_atoms": 0.6, "formation_energy_eV_per_atom": -0.26, "structure_is_from": "the Materials Project"}, {"formula": "Sn", "share_of_atoms": 0.4}], "energy_above_that_mixture_meV_per_atom": 150}, "notes_on_the_results": {"notes": ["The crystal's relaxation began in space group C2/c with 10 atoms in the primitive cell, and ended within 0.03 Å of the higher symmetry of space group Imma.", "Started from a learned potential's guess instead, DFT relaxes the crystal into another form, which isn't clearly lower.", "No moments survive from a start with parallel spins."]}, "run_times": {"relaxation_and_ground_state": ["The learned potential PET-MAD, first guess at the structure, which DFT may not use (10 atoms): 13 s on 4 vCPUs (AMD EPYC).", "r²SCAN single point, 5 runs (10 atoms): from 9 s (45 k-points, spin-polarised) to 21 s (135 k-points, spin-polarised, light settings) on 4 vCPUs, summing to 68 s.", "r²SCAN single point, 2 runs (10 atoms): 8 s (135 k-points, spin-polarised, light settings) and 8 s (432 k-points) on 16 vCPUs (Intel Xeon).", "r²SCAN relaxation, 7 runs (10 atoms): from 5 s (160 k-points, 2 steps) to 47 s (396 k-points, 10 steps) on 16 vCPUs, summing to 2.3 min.", "r²SCAN single point with band energies (10 atoms, 200 k-points, bands at 171 k-points): 9 s on 16 vCPUs (Intel Xeon).", "r²SCAN single point with density of states (10 atoms, 72 k-points, 576-point k-mesh for the density of states): 8 s on 16 vCPUs (Intel Xeon).", "r²SCAN+SOC single point with density of states (10 atoms, 72 k-points, 576-point k-mesh for the density of states): 27 s on 16 vCPUs (Intel Xeon).", "Together these used 58 vCPU-minutes."]}}